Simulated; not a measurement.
{"property": "adsorption energy", "adsorbate": "Mo(CO)6", "adsorbate_name": "hexacarbonylmolybdenum", "adsorbate_formula": "C6MoO6", "surface": "bare monoclinic ZrO₂(-111)", "series": ["Adsorption of the metal carbonyls on bare monoclinic ZrO₂(-111), changing the metal", "Adsorption of compounds of Mo on bare monoclinic ZrO₂(-111), changing the ligands", "Adsorption of Mo(CO)6 on bare oxides, changing the oxide", "Adsorption of Mo(CO)6 on monoclinic ZrO₂(-111), changing how the surface is ended"], "definition": "The energy of the slab with one adsorbate, less those of the relaxed clean slab and the free adsorbate, so that a negative one means binding. It has no zero-point, thermal or spin–orbit term.", "method": "Plane-wave PAW DFT, with a dipole correction and Gaussian smearing of 0.01 eV, extrapolated to none. r²SCAN+rVV10 relaxed the slabs at a cutoff of 570 eV with the Γ point. rev-vdW-DF2, RPBE-D3, HSE06-D3 and ωB97M-V are self-consistent single points on those structures, at 510 eV (570 for ωB97M-V). D3 is the dftd3 library's, with zero damping for RPBE and Becke–Johnson damping for HSE06. The free adsorbate is in a box, at Γ, relaxed from a conformer that the learned potential OrbMol chose. The DFT code's cutoffs are the middle of a smooth edge, and its single points have its search for lower electronic states. The slab's runs have no spin, and that with the adsorbate was tested for a magnetic state.", "slab": "The slab was cut from the bulk crystal, with 3 trilayers, of which the lowest is held. Its back is bare and relaxed. Its cell has 72 O and 36 Zr, and one adsorbate on one side, which is 0.75 per nm².", "search": "The learned potential PET-MAD with D3 and another learned potential proposed poses from 240 starts and 64 further moves. DFT took a few steps in 10 trials, and went on to relax 4. The search was for the whole molecule, and didn't look for its reactions, whose products may lie much lower. Starts were put in contact, so a barrier may lie between the gas and a structure here.", "known_errors": "Against 25 measured energies of small molecules on bare MgO, TiO₂ and ZnO, r²SCAN+rVV10 passed our check. It missed them by 0.12 eV on average (20% of their mean), always binding too strongly, and changes between like cases by 0.08 eV (23%). The other methods' errors in the energies were 9% in rev-vdW-DF2, 17% in RPBE-D3, 24% in HSE06-D3 and 19% in ωB97M-V. None of those adsorbates had Mo, so this case counts as unchecked. In 76 adsorptions of molecules on silicon and, less often, its oxide and nitride, mostly weak ones, the mean differences from our values corrected to CCSD(T) were 8% (0.05 eV) for r²SCAN+rVV10, 10% for rev-vdW-DF2, 12% for ωB97M-V, 15% for RPBE-D3 and 17% for HSE06-D3. In 70 random cases, two searches that were at least as thorough as this one differed by over 0.05 eV in five (by up to 1.2 eV, or about 50%), and in a sixth only one of them found a minimum with the molecule whole. So a lower structure is missed in a few per cent or more. In 25 cases, 1.3 to 2 times the area moved the energy by 0.02 eV on average (1%), and 0.19 at most. In 27 cases on nine crystalline faces, a slab half as thick again moved it by 0.01 eV on average (1%) and 0.08 at most, but on rutile TiO₂(110) the thickness moved it by up to 0.3 eV (12%).", "adsorption_energy_eV": {"r²SCAN+rVV10": -1.41, "rev-vdW-DF2": -0.99, "RPBE-D3": -0.55, "HSE06-D3": -1.56, "ωB97M-V": -1.27}, "agreement": "The 5 functionals agree on the sign. They span 1.01 eV, or 72% of r²SCAN+rVV10's value.", "log10_of_the_desorption_rate_per_s": {"about": "Only an estimate, which takes the binding energy for the barrier. Its prefactor of 1e16 per second is assumed, and could be off by two or three powers of ten. Each 0.1 eV of error in the energy is about another, and r²SCAN+rVV10 mostly binds too strongly, so the true rate is probably higher, and may lie outside the range. A reaction may come first.", "150 °C": {"r²SCAN+rVV10": -1, "range_over_the_functionals": [-3, 9]}, "300 °C": {"r²SCAN+rVV10": 4, "range_over_the_functionals": [2, 11]}}, "in_r²SCAN+rVV10": {"geometry": {"about": "A bond here is a distance within 0.4 Å of the sum of two covalent radii, or 0.3 Å with H.", "binding": "3 of its O are each bonded to 1 Zr of the surface; 1 of its C is bonded to 1 O of the surface.", "bonds_to_the_surface": {"adsorbate O (which had bonds to 1 C) to surface Zr (which had bonds to 6 O)": {"ang": [2.2, 2.44, 2.46], "bond_index_ICOBI": [0.47, 0.2, 0.21]}, "adsorbate C (which had bonds to 1 Mo and 1 O) to surface O (which had bonds to 2 Zr)": {"ang": [1.32], "bond_index_ICOBI": [1.18]}}, "height_of_its_lowest_O_over_the_outermost_O_ang": 1.02, "its_most_changed_bonds_free_and_adsorbed_ang": {"Mo–C": [[2.054, 2.218], [2.054, 1.974], [2.054, 1.975], [2.054, 2.107]], "C–O": [[1.141, 1.274], [1.141, 1.176], [1.141, 1.173], [1.141, 1.136]]}, "angles_free_and_adsorbed_deg": {"at its bonded C": [[180.0], [124.8]]}, "largest_move_in_the_slab_but_for_H_ang": {"O": 0.24}, "shortest_distance_to_its_periodic_images_ang": 6.49}, "parts_of_the_energy_eV": {"straining_the_slab": 1.61, "straining_the_adsorbate": 2.14, "between_its_periodic_images_without_the_slab": 0.0, "joining_the_two_in_those_shapes": -5.16}, "rVV10's_term_within_the_whole_eV": -0.62, "bader_charges_e": {"net_on_the_adsorbate's_atoms": -0.2, "at_its_closest_bonds_before_and_after": {"adsorbate C (which had bonds to 1 Mo and 1 O)": [0.93, 1.25], "surface O (which had bonds to 2 Zr)": [-1.21, -1.31], "adsorbate O (which had bonds to 1 C)": [-1.18, -1.25], "surface Zr (which had bonds to 6 O)": [2.65, 2.69]}}, "dipole_of_the_free_adsorbate_debye": 0.0, "shift_of_the_vacuum_level_on_adsorption_eV": 0.55, "other_relaxed_structures": [{"binding": "2 of its O are each bonded to 1 Zr of the surface; 1 of its C is bonded to 1 O of the surface; 1 of its C is bonded to 1 Zr of the surface.", "closest_bonds": ["adsorbate O (which had bonds to 1 C) to surface Zr (which had bonds to 6 O), 2.26 Å", "adsorbate C (which had bonds to 1 Mo and 1 O) to surface O (which had bonds to 2 Zr), 1.33 Å"], "energy_from_the_same_zero_eV": -1.32}], "structure": {"about": "In Å, from the slab's nearest atom, with z along the outward normal.", "cell_ang": [[11.97, 0.0, 0.0], [-4.981, 11.115, 0.0], [0.0, 0.0, 30.0]], "adsorbate": ["Mo 1.22 0.99 2.73", "C -0.45 1.40 3.94", "O -1.31 1.65 4.64", "C 1.26 2.71 1.76", "O 1.32 3.56 0.95", "C -0.28 0.59 1.15", "O -1.50 0.98 1.19", "C 2.36 1.45 4.36", "O 2.98 1.72 5.29", "C 1.11 -1.06 2.88", "O 1.05 -2.20 2.76", "C 2.94 0.73 1.77", "O 3.99 0.68 1.27"], "nearest_atoms_of_the_slab": ["O 0.00 0.00 0.00", "Zr -1.87 0.96 -0.98", "Zr 3.97 0.65 -1.18", "Zr 1.47 3.12 -1.46", "O 2.75 -0.99 -0.61", "O 3.42 2.71 -0.73", "O 0.29 4.93 -1.34", "O -2.93 2.83 -0.58", "O -0.49 2.53 -1.12", "O -2.96 -1.00 -0.65", "O 5.23 -1.13 -0.98", "O 5.99 1.22 -1.29", "Zr 0.98 -0.91 -1.67", "O 2.68 4.70 -2.23", "O -0.81 0.04 -2.51", "O -0.30 -2.46 -1.17", "Zr -1.71 4.36 -1.28", "O 1.90 1.09 -2.00"]}}, "orbital_levels_from_the_vacuum_eV": {"about": "A thin slab's edges differ from a thick crystal's, and may be those of either face. An empty level within 1.2 eV of the vacuum is left out.", "r²SCAN+rVV10": {"clean_slab_over_the_whole_zone": {"highest_filled": -6.85, "lowest_empty": -2.74}, "free_adsorbate": {"highest_filled": -6.56, "lowest_empty": -2.65}, "with_the_adsorbate_on_the_mesh": {"highest_filled": -6.17, "lowest_empty": -3.26, "shares_of_those_on_the_adsorbate": [0.96, 0.02]}}, "HSE06": {"clean_slab_over_the_whole_zone": {"highest_filled": -7.54, "lowest_empty": -2.34}, "free_adsorbate": {"highest_filled": -6.91, "lowest_empty": -2.27}, "with_the_adsorbate_on_the_mesh": {"highest_filled": -6.52, "lowest_empty": -2.86, "shares_of_those_on_the_adsorbate": [0.97, 0.02]}}}, "runs_below": "They are those on the slab with its adsorbate, and any that ran out of memory. The references' had like inputs, and are left out with their warnings. The first steps were stopped after six on purpose, which the DFT code can call a failure.", "run_times": ["relaxations with a learned potential, and not DFT (121 atoms): 43 s on one shared H100.", "search for poses with the learned potential PET-MAD-S 1.6.0 and D3 (121 atoms): 1,896 s on 16 vCPUs (AMD EPYC).", "r²SCAN+rVV10 first steps from several poses in the DFT code, 3 runs (121 atoms): 174 to 441 s each on 8 vCPUs (AMD EPYC).", "r²SCAN+rVV10 relaxation, 4 runs (121 atoms): 140 to 352 s each on 8 vCPUs (AMD EPYC).", "r²SCAN+rVV10 single point, 3 runs (121 atoms): 253 to 388 s each on 8 vCPUs (AMD EPYC).", "rev-vdW-DF2 and RPBE single points (121 atoms): 69 s on 8 vCPUs (AMD EPYC).", "HSE06 single point (121 atoms): 22 s on one H200.", "ωB97M-V single point (121 atoms): 29 s on one H200."]}